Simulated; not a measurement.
{"formula": "Ta4GeB2As", "space_group": "P-6m2", "property": "orbital make-up of the electronic states", "method": {"name": "r²SCAN, with Löwdin's projections of the states", "program": "our DFT code", "known_error": "In our tests on 61 crystals, our DFT code and VASP agreed within 0.05 eV on a centre and 1 point on a share nine times in ten, but another choice of orbitals often changes a share by 10 to 60% of itself, and typically moves a centre by 0.1 eV, or by 0.3 for an early metal's d and 0.7 for a metal's p."}, "notes": ["Our DFT code projects the states on free atoms' orbitals, made orthogonal by Löwdin's method, and our own script averages over energy, so counts and shares are approximate.", "A shell's centre is the mean energy of the middle 80% of its filled states, over all its element's atoms, and its marks are the means around their 10% and 90% points. Its count includes its share of the bonds, so a formally empty shell has one too.", "Energies are from the Fermi level, and states are counted down to −17 eV. A shell may have gaps between its marks, so its centre is a mean and needn't be a level. Weight in a distant band can pull a mark far out, and the centre too.", "Densities of states are of both spins, and are converged to about 5%, except beside narrow peaks and in dips. Those at the Fermi level are averaged over about 0.1 eV, so beside a steep edge they take in its tail.", "The rest of the states lies in shells that aren't named, such as most elements' outer s, or in no orbital, as between the atoms. Most metals' empty p shells aren't projected on, so their neighbours' counts and shares take in part of that weight.", "These states are calculated without spin–orbit coupling, which would split Ta 5d."], "values": {"filled_shells": {"Ta 5d": {"electrons_per_atom": 4.0, "centre_eV": -3.19, "lower_mark_eV": -7.3, "upper_mark_eV": -0.8}, "Ge 4s": {"electrons_per_atom": 1.4, "centre_eV": -8.99, "lower_mark_eV": -11.0, "upper_mark_eV": -5.3}, "Ge 4p": {"electrons_per_atom": 2.8, "centre_eV": -3.22, "lower_mark_eV": -6.7, "upper_mark_eV": -1.2}, "B 2p": {"electrons_per_atom": 2.6, "centre_eV": -3.44, "lower_mark_eV": -5.9, "upper_mark_eV": -2.1}, "As 4s": {"electrons_per_atom": 1.5, "centre_eV": -12.03, "lower_mark_eV": -13.4, "upper_mark_eV": -8.2}, "As 4p": {"electrons_per_atom": 3.6, "centre_eV": -4.1, "lower_mark_eV": -6.7, "upper_mark_eV": -1.6}}, "states_at_the_fermi_level_per_eV_per_atom": 0.43, "mean_states_per_eV_per_atom_in_ranges_from_the_fermi_level": {"−1.5 to 0 eV": 0.36, "−0.3 to 0 eV": 0.4, "0 to 0.3 eV": 0.38, "0 to 1.5 eV": 0.31}, "shares_at_the_fermi_level_percent": {"Ta 5d": 72, "Ge 4p": 14, "B 2p": 7, "As 4p": 4, "Ge 4s": 1, "the rest": 3}, "states_at_the_fermi_level_per_eV_per_atom_of_its_element": {"Ta 5d": 0.62, "Ge 4s": 0.029, "Ge 4p": 0.48, "B 2p": 0.11, "As 4s": 0.017, "As 4p": 0.12}}, "structure": {"cell": {"a": 3.327, "c": 12.257}, "sites": [["Ta", "2g", 0, 0, 0.3525], ["Ta", "2h", "1/3", "2/3", 0.1559], ["Ge", "1a", 0, 0, 0], ["B", "2i", "2/3", "1/3", 0.2532], ["As", "1d", "1/3", "2/3", 0.5]], "relaxed_in": "r²SCAN", "starting_structure": "a calculated one from the Open Quantum Materials Database"}, "ground_state": {"method": "r²SCAN", "program": "our DFT code", "energy_above_hull_meV_per_atom": 41, "magnetic_order": "none"}, "notes_on_the_results": {"notes": ["Within 1.5 eV of the Fermi level the density of states, per eV and atom and averaged over about 0.1 eV, is highest (0.48) at −1.10 eV. Within 1.5 eV of the Fermi level it is lowest (0.19) at −0.50 eV."]}, "run_times": {"this_property": ["Our DFT code, r²SCAN single point with density of states (8 atoms, 432 k-points, 3,174-point k-mesh for the density of states): 63 s on 4 vCPUs (AMD EPYC)."]}}